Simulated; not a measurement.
{"material": "amorphous As₂₀Ge₁₅Se₄₅Te₂₀", "nominal_atomic_percent": {"As": 20.0, "Ge": 15.0, "Se": 45.0, "Te": 20.0}, "how_its_cells_were_made": "A learned potential (a NEP) cooled 6 melts of about 100 atoms (starting temperature 1200 K) at 0.7 K/ps, under 0.3 GPa, and another, PET-MAD, annealed them. VASP, in r²SCAN+rVV10 without spin, then relaxed each glass's atoms and volume at 0 K. The melts were cooled under a load, which was chosen to bring six trial glasses near their measured densities. So fast a quench leaves more disorder than a real glass has, and the composition may really crystallise or unmix.", "cell": "Number 4 of 6. One cell's values scatter about the glass's.", "atoms_in_the_cell": {"As": 20, "Ge": 15, "Se": 45, "Te": 20}, "structure": {"method": "A learned potential's quench, last relaxed in r²SCAN+rVV10 by our DFT code.", "cubic_cell_side_angstrom": 14.597, "positions_angstrom": {"As": [[11.12, 6.37, 8.57], [1.19, 4.78, 1.06], [14.26, 12.79, 14.13], [10.59, 12.74, 8.3], [0.8, 4.69, 8.18], [5.9, 1.52, 8.43], [10.15, 11.58, 10.49], [10.66, 12.86, 0.1], [6.94, 6.19, 13.13], [12.65, 11.74, 10.85], [7.47, 13.49, 13.31], [6.62, 5.57, 5.02], [7.79, 7.0, 1.74], [13.1, 1.59, 9.05], [5.45, 12.9, 6.66], [14.35, 0.35, 7.24], [10.36, 1.83, 3.08], [3.31, 3.7, 12.84], [3.97, 2.26, 9.78], [10.62, 0.21, 13.07]], "Ge": [[8.73, 11.97, 2.95], [9.37, 3.83, 0.77], [14.21, 6.99, 3.19], [2.04, 9.09, 1.29], [8.56, 3.59, 7.92], [3.4, 11.75, 3.33], [9.3, 4.04, 11.7], [8.53, 9.35, 1.34], [1.79, 8.32, 9.23], [2.82, 10.74, 6.24], [3.67, 6.37, 3.79], [2.67, 1.63, 0.89], [0.54, 9.91, 12.47], [4.13, 0.0, 12.03], [11.31, 2.18, 6.13]], "Se": [[9.23, 5.75, 7.17], [7.11, 13.19, 8.47], [2.83, 11.31, 1.06], [9.26, 2.49, 9.89], [3.83, 7.57, 1.75], [12.66, 13.54, 1.23], [8.13, 5.99, 11.02], [12.27, 3.46, 7.84], [0.52, 2.49, 1.52], [9.08, 13.78, 11.42], [9.92, 6.14, 0.93], [8.06, 3.08, 13.52], [1.59, 12.23, 4.8], [8.6, 12.87, 5.13], [3.67, 9.27, 10.28], [14.33, 8.77, 10.43], [11.69, 3.47, 4.22], [5.44, 12.65, 12.55], [3.63, 12.07, 8.02], [1.45, 8.88, 6.91], [0.27, 9.24, 2.85], [10.35, 10.27, 2.64], [1.13, 4.7, 13.26], [5.6, 1.83, 11.66], [1.68, 8.24, 13.7], [4.74, 6.85, 5.88], [4.91, 13.58, 3.06], [2.3, 5.97, 9.55], [8.25, 2.98, 2.67], [4.19, 3.41, 0.45], [6.2, 3.83, 7.86], [9.08, 13.92, 1.57], [13.27, 10.62, 13.85], [12.93, 12.13, 8.51], [2.95, 0.08, 9.94], [2.22, 0.48, 13.48], [4.43, 10.04, 4.61], [8.98, 1.75, 6.42], [11.32, 2.5, 0.92], [12.35, 0.01, 5.96], [5.29, 4.7, 3.2], [8.01, 7.39, 4.07], [5.05, 0.67, 6.33], [6.82, 10.83, 2.09], [13.61, 5.81, 1.21]], "Te": [[11.92, 7.14, 4.42], [5.45, 7.65, 9.34], [10.27, 8.63, 9.73], [2.64, 3.21, 6.98], [6.88, 11.01, 9.69], [11.27, 7.9, 12.24], [3.01, 0.68, 3.24], [4.45, 6.07, 12.36], [9.94, 11.01, 6.39], [1.32, 5.55, 4.53], [0.57, 2.14, 5.53], [13.02, 14.14, 12.05], [11.76, 3.91, 12.52], [0.33, 3.07, 10.2], [13.16, 6.08, 11.34], [6.32, 8.78, 13.17], [12.16, 8.22, 6.95], [1.58, 12.0, 11.54], [8.82, 9.87, 13.39], [6.78, 9.26, 7.53]]}}, "density": {"method": "The volume that VASP's r²SCAN+rVV10 gave after the learned potential's quench.", "known_error": "It was about 4% under the measured density in 32 chalcogenide glasses and films.", "g_per_cm3": 4.64}, "thermal_conductivity": {"method": "Calculated by the harmonic theory of Allen and Feldman, in r²SCAN+rVV10 without spin, by our plane-wave PAW DFT code. That relaxed the cell's atoms again at its volume, to 0.003 eV/Å, and found its force constants by perturbation theory, at 300 eV and Γ. They were interpolated to 4×4×4 wavevectors, with the long-ranged forces of the Born charges. A mode's diffusivity sums its couplings to the others by the heat flux, and we gave that sum's delta function a Gaussian's standard deviation of 0.36 meV, which is four spacings of the lower half of the modes. The modes have Bose–Einstein statistics, and the structure is frozen at every temperature. Anharmonicity, the long free paths of sound waves, any electrons' heat and a film's interfaces are left out.", "known_error": "It usually reads low, and it failed its check on changes. For about 35 chalcogenide glasses and films at room temperature, it gave a median of about 0.75 of the measured value, and 0.6 to 1.15 for eight in ten. Most bulk selenides read about 0.7, as did Ge₂Sb₂Te₅, the best-measured film, while one laboratory's films and two Te-rich glasses mostly read high. It followed the changes among bulk Ge–Ga–Se glasses, but among like tellurides it did worse than assuming none. Other temperatures are unchecked, and many such glasses soften or crystallise below 600 K.", "at_300_k_w_per_m_k": 0.139, "along_x_y_and_z_at_300_k_w_per_m_k": [0.116, 0.142, 0.159], "by_temperature_w_per_m_k": {"100 K": 0.127, "150 K": 0.134, "200 K": 0.137, "250 K": 0.138, "300 K": 0.139, "400 K": 0.14, "500 K": 0.14, "600 K": 0.14}}, "dielectric_response": {"method": "Perturbation theory in r²SCAN+rVV10 by our DFT code, on one shifted k-point, with the ions' part from the harmonic modes at Γ. One soft mode can dominate that part in a cell.", "known_error": "These weren't checked against measurements, and defect levels in a quenched cell's gap can inflate them. In 99 chalcogenide cells the electronic constant was a median 6% above that of a method in VASP, and the static one 9%. In this cell, the program warned that the k-points may be too few for this response.", "electronic_dielectric_constant": 9.37, "static_dielectric_constant": 14.3, "mean_born_charges_e": {"As": 1.31, "Ge": 2.58, "Se": -1.32, "Te": -0.27}}, "run_times": ["r²SCAN+rVV10 relaxation, perturbation theory with a field and Allen–Feldman sums in our DFT code (100 atoms): 1,210 s on 16 vCPUs (AMD EPYC)."]}